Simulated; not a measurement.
{"formula": "RbZnInBr4", "space_group": "P2_1/m", "property": "relaxed structure and formation energy", "method": {"name": "r²SCAN+rVV10", "program": "dft"}, "notes": ["A learned potential took the relaxation's first steps, and DFT finished it. No distortion of lower symmetry was looked for, except any that an order of spins or orbitals brings, so the crystal may be unstable against one.", "The hull is built from a list of measured and predicted phases of these elements, in the same method. Most of those were relaxed by a learned potential and then loosely by DFT, which in a few left the potential's cell as it was.", "A label such as Br1 counts that element's sites, in the structure's order.", "The formation energy is relative to bcc Rb, hcp Zn, fcc In and solid Br₂.", "Our list of phases has no other structure of this formula, so none was compared.", "The gap of a halide in r²SCAN+rVV10 is typically 25 to 35% too narrow, by our tests."], "values": {"formation_energy_eV_per_atom": -1.233, "energy_above_hull_meV_per_atom": 9, "cohesive_energy_eV_per_atom": 2.82, "band_gap_eV": 3.47, "gap_is_direct": false, "least_direct_gap_eV": 3.73, "density_g_per_cm3": 4.25, "volume_Å3_per_atom": 32.7, "magnetic_order": "none", "dimensions_of_bonding": 3, "is_polar": false, "nearest_neighbours_Å": {"Zn–Br": 2.38, "In–Br": 3.24, "Rb–Br": 3.36}, "neighbours": {"Rb": "9 Br at 3.36 to 3.79 Å and 1 Zn at 3.81 Å", "Zn": "4 Br (1 at 2.38 and 3 at 2.41 Å) [ZnBr₄ tetrahedron, angles 101 to 115°]", "In": "8 Br at 3.24 to 3.78 Å", "Br1": "1 Zn at 2.38 Å, 3 In (1 at 3.27 and 2 at 3.78 Å) and 1 Rb at 3.36 Å", "Br2": "1 Zn at 2.41 Å, 4 Rb (1 at 3.48, 1 at 3.70 and 2 at 3.79 Å) and 1 In at 3.67 Å", "Br3": "1 Zn at 2.41 Å, 2 In at 3.24 and 3.38 Å and 2 Rb at 3.48 and 3.60 Å"}, "shortest_distances_of_other_pairs_Å": {"Zn–In": 3.88}, "lowest_mixture_of_other_formulas": [{"formula": "Rb2ZnBr4", "space_group": "P2_1/m", "share_of_atoms": 0.5, "formation_energy_eV_per_atom": -1.627, "structure_is_by_analogy": true}, {"formula": "InBr", "space_group": "Cmcm", "share_of_atoms": 0.286, "formation_energy_eV_per_atom": -0.741, "structure_is_from": "the Materials Project"}, {"formula": "ZnBr2", "space_group": "I4_1/acd", "share_of_atoms": 0.214, "formation_energy_eV_per_atom": -1.011, "structure_is_from": "the Materials Project"}], "energy_above_that_mixture_meV_per_atom": 9}, "structure": {"cell": {"a": 7.049, "b": 7.305, "c": 9.407, "beta": 109.04}, "sites": [["Rb", "2e", 0.2002, 0.25, 0.0324], ["Zn", "2e", 0.8023, 0.25, 0.2258], ["In", "2e", 0.2856, 0.25, 0.5746], ["Br", "2e", 0.5732, 0.25, 0.3637], ["Br", "2e", 0.6508, 0.25, 0.956], ["Br", "4f", 0.0314, 0.5054, 0.2956]], "relaxed_in": "r²SCAN+rVV10", "before_relaxation": {"source": "a calculated one from the Alexandria database", "space_group": "P2_1/m", "cell": {"a": 7.482, "b": 7.55, "c": 9.607, "beta": 107.32}, "sites": [["Rb", "2e", 0.2145, 0.25, 0.0409], ["Zn", "2e", 0.7863, 0.25, 0.2193], ["In", "2e", 0.2556, 0.25, 0.5535], ["Br", "2e", 0.5731, 0.25, 0.3647], ["Br", "2e", 0.6448, 0.25, 0.9573], ["Br", "4f", 0.0051, 0.5013, 0.285]]}}, "notes_on_the_results": {"notes": ["Through its 4 Br, Zn shares edges with 3 In, and corners with 2 In. Through its 8 Br, In shares edges with 3 Zn and 4 In, and corners with 2 Zn and 2 In. That count leaves out Rb.", "No moments survive from a start with parallel spins.", "The band gap is indirect, from the zone-boundary point k = (0, 0.5, 0.5) to the zone-boundary point k = (0, 0, 0.5). The least direct gap lies at the zone-boundary point k = (0, 0, 0.5). Here k is in the reciprocal axes of the conventional cell."], "on_the_method": {"known_error": "On compounds with a large volume per atom in our tests, it missed measured formation enthalpies by 0.06 eV per atom and volumes by 1.7% on average. Its competing phases and elements may have used any of our builds. Put on one zero, their energies agreed within 0.13 meV per atom in nine of ten, but about one magnetic run in fifty ended in another state."}}, "run_times": {"relaxation_and_ground_state": ["The learned potential PET-MAD, first guess at the structure, which DFT may not use (14 atoms): 11 s on 4 vCPUs (AMD EPYC).", "r²SCAN+rVV10 single point (14 atoms, 24 k-points, spin-polarised): 24 s on 4 vCPUs (Intel Xeon).", "r²SCAN+rVV10 relaxation, 2 runs (14 atoms): 12 s (24 k-points, 8 steps) and 27 s (90 k-points, 2 steps) on 16 vCPUs (Intel Xeon).", "r²SCAN+rVV10 single point with band energies, 3 runs (14 atoms, 24 k-points): from 6 s (bands at 47 k-points) to 12 s (bands at 20 k-points) on 16 vCPUs, summing to 30 s.", "Together these used 21 vCPU-minutes."]}}